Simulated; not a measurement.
{"fragment": "CH3CHC", "formula": "C3H4", "face": "η₂-CuAl(001)", "about": "Part of a network of reactions for the thermal atomic layer deposition of CuAl on itself. The slab was cut from the crystal at rev-vdW-DF2's lattice (a = 12.064, b = 4.085, c = 6.914 Å), and is 11.3 Å thick, with its lowest 70% of atoms held and Al and Cu outermost. That cell is monoclinic, with β = 124.9°. In rev-vdW-DF2 it had the lowest surface energy of 43 endings of 6 low-index faces that aren't polar, each in its smallest cell, at chemical potentials midway between those of the film's equilibria with its two neighbouring solids. In rev-vdW-DF2's tests of this slab with Cl, CO and an adatom, a finer k-mesh than the energies' moved an energy of adsorption by up to 0.02 eV (1.6%), a wider cell (where the site was the same) by 0.01 eV (1.1%), and more held layers by 0.05 eV (3.6%), where the percentages are of those energies' mean size. The film is taken to be this form of the crystal, though it may grow in another, or be amorphous.", "method": "Plane-wave PAW DFT. rev-vdW-DF2 made the structures and vibrations, from starts that learned potentials proposed, and r²SCAN+rVV10, optB88-vdW and RPBE are single points on those structures. optB88-vdW is close kin to rev-vdW-DF2, so their agreement shows little, and RPBE has no dispersion, so it binds large fragments too weakly. A star marks what is adsorbed. Each fragment is alone in its cell on a clean face, where a film that grows is crowded and rough. Energies are electronic, with no zero-point energy unless they say so. The slab is Al60Cu55, with its lowest 80 atoms held, in a cell of 1.23 nm² by 27.5 Å, with a dipole correction. Its k-mesh is 2×2 shifted for structures and 3×3 shifted for energies, which are extrapolated from a Gaussian smearing of 0.2 eV. Each energy had a search for lower electronic states. rev-vdW-DF2's also tested for a magnet, and the other methods have spin only where it found one. Free molecules and solids were relaxed in rev-vdW-DF2 too, in cells and meshes of their own, and each method has one cutoff for them and the slab. Atoms count as bonded within 1.22 times the sum of their covalent radii plus 0.1 Å, and hollows of different stacking aren't told apart. Wavenumbers are with the slab held still, so by the reduced mass the stretch of a bond to one of its atoms is too low, by up to about half where that atom is much the lighter.", "search": "The learned potential PET-MAD relaxed 112 starts, which were made by docking it at random sites. It then tried 64 changes to the lowest. Another learned potential relaxed 144 more starts. DFT relaxed 6 of the proposed structures. Its state came from none of those searches' starts, but from a second search or a saddle's descent.", "known_errors": ["Against 9 binding energies of H, O and small molecules on Ru, Rh and Ir, derived from measurements, the mean absolute error was 0.33 eV (29% of the mean size) in rev-vdW-DF2, 0.49 (43%) in r²SCAN+rVV10, 0.33 (29%) in optB88-vdW and 0.29 (25%) in RPBE. In rev-vdW-DF2, all of them were too strong. RPBE's error is mostly that of NH₃ and two alkanes, which it binds too weakly or not at all. In rev-vdW-DF2, 7 differences between them of over 0.2 eV (0.61 on average) were 25% off, and 100% had the right sign. So rev-vdW-DF2 missed our pass mark (0.2 eV and 25%, with differences under 50% off and 85% right in sign). Trends between faces are barely tested. No measured case had a halogen, a precursor or a large ligand, or was on Mo or a compound.", "A random 75 early fragments were searched again, about three times as hard and from another seed. In rev-vdW-DF2 that found a state over 0.1 eV lower (3% of a mean formation energy) in 6 of them, by at most 0.8 eV. The larger ones among them had had about 50 to 65 starts on PET-MAD, where later ones have 112."], "formation_energy_eV": {"reaction": "3 CH4(g) → CH3CHC* + 4 H2(g)", "rev-vdW-DF2": 3.24, "r²SCAN+rVV10": 3.79, "optB88-vdW": 3.05, "RPBE": 3.89, "range": "0.84 eV, 24% of their mean size (0.74 eV without RPBE)", "signs": "agree"}, "in_rev-vdW-DF2": {"bonded": "C to 2 Al", "bonds_to_the_slab_Å": {"C1–Al(s)": [2.02, 2.03]}, "own_bonds_Å": {"C1–C2": 1.35, "C2–H3": 1.1, "C2–C4": 1.5, "C4–H5": 1.1, "C4–H6": 1.1, "C4–H7": 1.1}, "bader_charge_e": -1.33, "bader_charges_e": {"C1": -1.29, "C2": -0.05, "H3": -0.0, "C4": 0.02, "H5": -0.01, "H6": 0.0, "H7": 0.0}, "work_function_eV": {"clean": 4.09, "with_it": 4.12}, "largest_move_of_a_slab_atom_Å": 0.63, "wavenumbers_cm-1": "43 90 152 176 242 336 366 598 772 918 1010 1062 1266 1345 1415 1422 1557 2913 2940 2959 2989", "poses_and_their_eV_above_it_on_the_structures_mesh": [["C to 2 Al", 0.0], ["C to 2 Al and 1 Cu; C to 1 Cu", 0.13], ["C to 2 Al and 1 Cu", 0.14], ["C to 2 Al and 2 Cu; C to 1 Al", 0.38]], "structure_Å": "C1 0.00 0.00 1.59; C2 -0.01 0.05 2.93; H3 -0.90 -0.27 3.49; C4 1.13 0.51 3.80; H5 2.00 0.82 3.20; H6 1.45 -0.29 4.49; H7 0.82 1.36 4.43; Al(s) 1.41 0.63 0.27; Al(s) -1.42 -0.66 0.32"}, "run_times": ["a search for a fragment's poses with the learned potential PET-MAD (122 atoms): 768 s on 16 vCPUs (Intel Xeon).", "relaxations with a learned potential, and not DFT (122 atoms): 21 s on one shared H100.", "rev-vdW-DF2 relaxation of a slab, 7 runs (115 to 122 atoms): 72 to 1,020 s each on 16 vCPUs (AMD EPYC, Intel Xeon).", "rev-vdW-DF2 single point on a slab, with a search for lower electronic states, 3 runs (115 to 122 atoms): 61 to 716 s each on 16 vCPUs (Intel Xeon).", "r²SCAN+rVV10 single point on a slab, with a search for lower electronic states, 2 runs (115 to 122 atoms): 171 to 697 s each on 16 vCPUs (AMD EPYC, Intel Xeon).", "optB88-vdW single point on a slab, with a search for lower electronic states, 2 runs (115 to 122 atoms): 153 to 266 s each on 16 vCPUs (Intel Xeon).", "RPBE single point on a slab, with a search for lower electronic states, 2 runs (115 to 122 atoms): 43 to 145 s each on 16 vCPUs (AMD EPYC, Intel Xeon).", "rev-vdW-DF2 force constants of an adsorbate by finite differences in the DFT code, 2 runs (122 atoms): 438 to 476 s each on 16 vCPUs (AMD EPYC)."]}